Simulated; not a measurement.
{"formula": "ZnTe", "space_group": "F-43m", "property": "an insulator's quasiparticle gap, with spin–orbit coupling", "method": {"name": "G₀W₀ with spin–orbit coupling, starting from the crystal as relaxed in r²SCAN+rVV10", "program": "dft", "run_in": "G₀W₀ with spin–orbit coupling", "as_run": ["G₀W₀ from r²SCAN, by the DFT code, on the structure that r²SCAN+rVV10 relaxed in the DFT code, with the screening's full dependence on frequency and without phonons. Each band edge is then moved as spin–orbit coupling moves it in r²SCAN."], "by_quantity": ["band gap, least direct gap: G₀W₀ from r²SCAN, plus r²SCAN's shift by spin–orbit coupling"], "in_general": "One step of many-body perturbation theory corrects the band edges, usually r²SCAN's. With elements beyond Ni, each then moves as spin–orbit coupling moves it in r²SCAN. Excitons and phonons are left out. On 23 heavy-atom crystals it missed measured gaps by 0.2 eV on average and 0.9 at worst, mostly too wide. Beyond those, CsF's was 0.8 too narrow. Copper's filled d levels make gaps about 1 eV too narrow, probably partly because our basis is incomplete. The DFT code calculates the quasiparticle levels, and r²SCAN's with and without the coupling. Our own scripts extrapolate the first in plane waves and k-points, interpolate them onto the crystal's denser bands, and add the coupling's effect.", "caveats": ["No parameter was fitted to measurement, but r²SCAN is G₀W₀'s usual start here because it came nearest to measured gaps in tests, which may have included this crystal."]}, "notes": ["G₀W₀ from r²SCAN, by the DFT code, on the structure that r²SCAN+rVV10 relaxed in the DFT code, with the screening's full dependence on frequency and without phonons. Each band edge is then moved as spin–orbit coupling moves it in r²SCAN."], "structure": {"cell": {"a": 6.082}, "sites": [["Zn", "4a", 0, 0, 0], ["Te", "4c", 0.25, 0.25, 0.25]], "relaxed_in": "r²SCAN+rVV10", "starting_structure": "a measured one from the Crystallography Open Database"}, "values": {"band_gap_by_G₀W₀_plus_r²SCAN's_shift_by_spin–orbit_coupling_in_eV": 2.37, "least_direct_gap_by_G₀W₀_plus_r²SCAN's_shift_by_spin–orbit_coupling_in_eV": 2.37, "excess_of_the_least_direct_gap_over_the_band_gap_by_G₀W₀_plus_r²SCAN's_shift_by_spin–orbit_coupling_in_eV": 0}, "notes_on_the_results": {"notes": ["Band gap in G₀W₀, with spin–orbit coupling: 2.37 eV, direct, at Γ. Without the coupling the band gap is 2.64 eV. The steps and the error that follow are of that gap.", "In r²SCAN without rVV10, G₀W₀'s two edge states lie 1.87 eV apart. With bare exact exchange in place of r²SCAN's exchange and correlation they would lie 8.0 eV apart, so screening takes back 5.3 eV. The quasiparticles' weights Z are 0.78 at the top and 0.80 at the bottom.", "Convergence: 128 k-points, with the screening and the empty bands cut off at 100 eV, give an unconverged 2.58 eV. Extrapolating the mesh, from 64 and 128 points, changes that by +0.05 eV. Extrapolating the basis, by runs with harder PAW files and cutoffs of up to 600 eV on a coarser mesh, changes it by +0.01 eV. The numerical error is about ±0.08 eV, mostly from the basis."], "on_the_method": {"caveats": ["The numerical error is about ±0.08 eV, mostly from the basis."], "uncertainty_of_the_calculation": {"band gap": "0.08 eV"}}}, "run_times": {"this_calculation": ["G₀W₀@r²SCAN quasiparticle energies with their ground state, 6 runs (2 atoms): from 2 s (2×2×2 k-mesh, 142 bands, 100 eV screening cutoff) to 3.7 min (2×2×2 k-mesh, 1,895 bands, 600 eV screening cutoff) on 4 vCPUs (Intel Xeon), summing to 5.8 min.", "r²SCAN single point, 2 runs (2 atoms): 2 s (6×6×6 k-mesh) and 2 s (9×9×9 k-mesh) on 4 vCPUs (Intel Xeon).", "r²SCAN single point with band energies, 3 runs (2 atoms, 6×6×6 k-mesh): from 2 s (bands at 45 k-points) to 2 s (bands at 1 k-point) on 4 vCPUs (Intel Xeon), summing to 6 s.", "r²SCAN+SOC single point with band energies (2 atoms, 6×6×6 k-mesh, with a search for the band edges over many further k-points): 9 s on 4 vCPUs (Intel Xeon).", "r²SCAN+rVV10 single point with band energies (2 atoms, 6×6×6 k-mesh, bands at 1 k-point): 2 s on 4 vCPUs (Intel Xeon).", "Together these used 25 vCPU-minutes."]}}